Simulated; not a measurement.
{"title": "The residual resistivity of Ru (hcp) with Mn on sites of Ru, 3.1 for each 100 of all its sites", "composition, at.%": {"Ru": 96.9, "Mn": 3.1}, "the perfect crystal": "Ru (hcp), P6_3/mmc (194)", "series": ["The residual resistivity of Ru (hcp) with Mn on sites of Ru", "The residual resistivity of Ru (hcp) with defects, about 3 for each 100 of all the crystal's sites", "The residual resistivity of metals with Mn on sites of the host, about 3 for each 100 of all the crystal's sites"], "method": "The Kubo–Greenwood formula, summed by our own script on the levels and velocities of plane-wave PAW DFT in VASP 6.6.1, in PBEsol, r²SCAN and LDA, all on structures that PBEsol relaxed at 400 eV on 2×2×2 k-points. Each method has one self-consistent run on each cell, on 8 other inequivalent k-points, at 400 eV, with a Gaussian smearing of 0.1 eV and the PBE PAW datasets Mn and Ru. The moments are collinear and began parallel, but were free to turn over, and no other magnetic order was tried. Each spin's resistivity is fitted alone, and the two are combined in parallel, as if no spin flipped. PBEsol comes first, since r²SCAN tends to overestimate metals' moments. Since weak moments are easily lost, each run's charge first settled without spin, and moments of 3 μB on each Mn then had 20 steps of plain mixing, before Pulay's. The atoms' relaxation lacked that care, and may have had smaller moments or none. The perfect crystal was run without spin. A periodic cell conducts perfectly by itself, so each one's conductivity, as a mean over directions, was summed with an added scattering rate η of 0.1 to 0.5 eV (a Lorentzian's half width), and fitted to 1/(ρ + aη) + cη. The result is the cells' mean ρ, and the extrapolation is our own. The atoms are at rest, so it leaves out phonons, as well as grain boundaries, surfaces, spin–orbit coupling and localisation beyond the cell.", "structures found by": "Three supercells of different shapes each had 192 Ru sites. In each, 6 random Ru atoms were replaced by Mn. Each cell was shaken and relaxed on the learned potential PET-MAD, and PBEsol then relaxed its atoms and its cell. The disorder is frozen in, and wasn't annealed. We didn't calculate whether the crystal would hold so much, or would hold it in this form, so a real film may instead have other defects, clusters or a second phase.", "our tests": "We compared about 680 of our results with about 3 defects for each 100 sites, in PBEsol, with the dilute limit by another method and program, which they needn't match exactly. In hosts with ample carriers, about 530 defects with no spin gave a median of 0.99 times that limit, with four fifths between 0.78 and 1.22 times, and all between 0.3 and 2.5. Another 70 weak scatterers, whose limit is under 5 µΩ·cm, gave 0.8 to 2.3 times, and 34 that were run with spin 0.2 to 1.9. In semimetals and other hosts with few carriers, 46 gave 0.1 to 3.3 times. That leaves out the cases that we call unresolved and ten whose guests lay in another place, and no larger amount was compared. The functionals share these errors, so their spread is no bound on them.", "lab check": "This method narrowly passed its lab check on crystals. r²SCAN (or PBEsol, for three with moments) was off by a factor of 1.32 on average, where our limit for passing is 1.35, against the measured residual resistivities of 21 crystals with 2 to 26% of vacancies or solutes. It gave 0.6 to 1.3 times the measured value, but 3.5 times for one nitride whose perfect crystal is unstable. It put in the right order all ten pairs that differ only in amount, and whose measured values differ by over 20%. None had interstitials or exchanged atoms, and none was of NiAl, TiN, Ru, Mo, Rh or Ir.", "doubts": ["Its moments began parallel, and its electrons' spins never flip. Unaligned moments or spin–orbit coupling could raise the value. r²SCAN tends to overestimate metals' moments.", "Some of these results are doubtful; see the notes after them."], "results": {"r²SCAN": {"the same for each spin alone, along the starting moments and against them, as a mean over the cells with spin, µΩ·cm": [11, 20], "the same for the perfect crystal, which should give zero, µΩ·cm": 0.3, "the perfect crystal's states there": 0.83}}, "the methods' range, as % of their mean": 213, "the resistivity over the number of defects for each 100 of all the sites, µΩ·cm": {"r²SCAN": 2.3}, "each element's rough share of the states at the Fermi level within the atoms' spheres, in PBEsol, %": {"Ru": 95, "Mn": 5}, "the first cell": {"vectors, Å": [[5.363, -9.288, -8.444], [10.725, 0.001, 8.443], [-5.363, -9.287, 8.443]]}, "notes_on_the_results": {"doubts": ["In PBEsol and LDA a higher range of η moves the value by over 20%.", "The perfect crystal should give zero, but gives 0.28 µΩ·cm in PBEsol and 0.27 µΩ·cm in LDA, as the fit can take low transitions between a crystal's own bands for scattering. This value may be too high by about as much.", "The methods differ by over 30%."]}, "run_times": ["relaxations with the learned potential PET-MAD, and not DFT, 4 runs (192 atoms): 36 to 53 s each on 4 vCPUs (AMD EPYC).", "PBEsol test for moments, in VASP, 3 runs (192 atoms): 2,272 to 3,895 s each on 32 vCPUs (AMD EPYC).", "PBEsol relaxation, in VASP, 4 runs (192 atoms): 1,174 to 4,037 s each on 32 vCPUs (AMD EPYC, Intel Xeon).", "r²SCAN single point with optical matrix elements, in VASP, 6 runs (192 atoms): 1,785 to 29,144 s each on 32 vCPUs (AMD EPYC, Intel Xeon).", "PBEsol single point with optical matrix elements, in VASP, 6 runs (192 atoms): 1,512 to 14,758 s each on 32 vCPUs (AMD EPYC).", "LDA single point with optical matrix elements, in VASP, 6 runs (192 atoms): 1,938 to 12,224 s each on 32 vCPUs (AMD EPYC)."]}